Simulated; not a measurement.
{"formula": "La5Ir2Sb", "space_group": "I4/mcm", "property": "magnetic moments under pressure", "method": {"name": "r²SCAN, from cells of slightly less and more volume with the shape and atoms relaxed, at 0 K", "program": "dft", "known_error": "In our tests of r²SCAN on three strongly magnetic metals, the net moment's fall with pressure was within 12% of the measured one in two of them, but three times too small in YFe₂, and in 29 crystals whose d ln m/d ln V was 1 or more, another meta-GGA found no magnetic order in half, and typically differed by a factor of two in the rest."}, "notes": ["The values leave out spin–orbit coupling."], "caution": "The crystal's structure or ground state is in some doubt; see the notes after the results.", "structure": {"cell": {"a": 8.178, "c": 13.947}, "sites": [["La", "4c", 0, 0, 0], ["La", "16l", 0.1586, 0.6586, 0.133], ["Ir", "8h", 0.3579, 0.8579, 0], ["Sb", "4a", 0, 0, 0.25]], "relaxed_in": "r²SCAN", "starting_structure": "a calculated one from the Alexandria database"}, "values": {"log_moment_slope_with_log_volume": 3.71, "hydrostatic_bulk_modulus_GPa": 54.1}, "ground_state": {"method": "r²SCAN", "program": "dft", "energy_above_hull_meV_per_atom": 23, "magnetic_order": "ferromagnetic", "kind_of_order_is_decided_in_this_method": false}, "notes_on_the_results": {"notes": ["With 2% less and more volume (steps of 0.02 in ln V), and the shape and atoms relaxed, in the same magnetic order, the pressure changes by +1.13 and −1.03 GPa, which is a bulk modulus of 54.1 GPa. Each 1% of volume changes a by 0.23% and c by 0.55%.", "The integral of the spin density's size, which is 0.08 μB per atom, changes by −7.95% when squeezed and by +6.87% when stretched, so d ln m/d ln V is 3.71. The net moment changes by −0.020 and +0.017 μB per formula unit.", "The remaining notes are on the crystal's structure and ground state.", "DFT often gives a metal weak moments that the real one lacks, so this one's may not be real."]}, "run_times": {"this_property": ["r²SCAN relaxation in a fixed cell, 5 runs (16 atoms, 200 k-points, spin-polarised): from 1.9 min (2 steps) to 3.6 min (3 steps) on 16 vCPUs (Intel Xeon), summing to 14 min."]}}